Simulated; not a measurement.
{"formula": "Ba3Zn2(BO3)3F", "space_group": "Pnma", "property": "relaxed structure and formation energy", "method": {"name": "r²SCAN", "program": "dft", "known_error": "On oxides and halides in our tests, it missed measured formation enthalpies by 0.07 eV per atom and volumes by 1% on average. Its competing phases and elements may have used one too. Put on one zero, their energies agreed within 0.13 meV per atom in nine of ten, but about one magnetic run in fifty ended in another state."}, "notes": ["A learned potential took the relaxation's first steps, and DFT finished it. No distortion of lower symmetry was looked for, except any that an order of spins or orbitals brings, so the crystal may be unstable against one.", "The hull is built from a list of measured and predicted phases of these elements, in the same method. Most of those were relaxed by a learned potential and then loosely by DFT, which in a few left the potential's cell as it was.", "A label such as Ba1 counts that element's sites, in the structure's order.", "The formation energy is relative to bcc Ba, hcp Zn, α-rhombohedral B, O₂ molecules and F₂ molecules.", "Our list of phases has no other structure of this formula, so none was compared.", "The gap in r²SCAN is typically 20 to 30% too narrow, by our tests."], "values": {"formation_energy_eV_per_atom": -2.767, "energy_above_hull_meV_per_atom": 10, "cohesive_energy_eV_per_atom": 5.77, "band_gap_eV": 4.21, "gap_is_direct": false, "least_direct_gap_eV": 4.23, "density_g_per_cm3": 4.86, "volume_Å3_per_atom": 14.01, "magnetic_order": "none", "dimensions_of_bonding": 3, "is_polar": false, "nearest_neighbours_Å": {"B–O": 1.37, "Zn–O": 1.9, "Ba–F": 2.58, "Ba–O": 2.73}, "neighbours": {"Ba1": "2 F at 2.58 and 2.63 Å and 7 O at 2.75 to 3.14 Å", "Ba2": "10 O at 2.73 to 3.37 Å, 1 F at 2.74 Å and 1 Zn at 3.31 Å", "Zn": "4 O at 1.90 to 1.97 Å [ZnO₄, with angles of 93 to 124°]", "B1 and B2": "3 O at 1.37 to 1.39 Å", "O1": "1 B at 1.37 Å and 5 Ba (1 at 2.87, 2 at 2.89 and 2 at 3.32 Å)", "O2 and O5": "1 B at 1.37 to 1.38 Å, 1 Zn at 1.90 to 1.94 Å (B–O–Zn 114 to 122°) and 2 Ba at 2.73 to 3.02 Å", "O3": "1 B at 1.38 Å, 1 Zn at 1.97 Å (B–O–Zn 106°) and 3 Ba (1 at 2.75, 1 at 2.84 and 1 at 3.32 Å)", "O4": "1 B at 1.39 Å, 1 Zn at 1.95 Å (B–O–Zn 157°) and 3 Ba (1 at 2.88, 1 at 2.97 and 1 at 3.14 Å)", "F": "4 Ba (1 at 2.58, 1 at 2.63 and 2 at 2.74 Å)"}, "shortest_distances_of_other_pairs_Å": {"Ba–B": 3.2, "Zn–Zn": 3.33}, "lowest_mixture_of_other_formulas": [{"formula": "Ba5Zn2(BO3)4F2", "space_group": "C2/c", "share_of_atoms": 0.694, "formation_energy_eV_per_atom": -2.925, "structure_is_from": "the Materials Project"}, {"formula": "BaB2O4", "space_group": "P2_1/c", "share_of_atoms": 0.194, "formation_energy_eV_per_atom": -2.903, "structure_is_from": "our own calculations"}, {"formula": "ZnO", "space_group": "P6_3mc", "share_of_atoms": 0.111, "formation_energy_eV_per_atom": -1.636, "structure_is_from": "the Materials Project"}], "energy_above_that_mixture_meV_per_atom": 10}, "structure": {"cell": {"a": 8.126, "b": 17.39, "c": 7.137}, "sites": [["Ba", "4c", 0.1841, 0.25, 0.1371], ["Ba", "8d", 0.039, 0.1215, 0.6537], ["Zn", "8d", 0.0688, 0.5822, 0.909], ["B", "4c", 0.3083, 0.25, 0.5619], ["B", "8d", 0.2507, 0.0392, 0.0977], ["O", "4c", 0.2513, 0.25, 0.742], ["O", "8d", 0.0888, 0.5506, 0.6547], ["O", "8d", 0.1632, 0.0996, 0.0213], ["O", "8d", 0.1638, 0.6828, 0.9625], ["O", "8d", 0.1831, 0.5328, 0.115], ["F", "4c", -0.0054, 0.25, 0.4364]], "relaxed_in": "r²SCAN", "before_relaxation": {"source": "a calculated one from the Materials Project", "space_group": "Pnma", "cell": {"a": 8.517, "b": 17.605, "c": 7.114}, "sites": [["Ba", "4c", 0.2051, 0.25, 0.139], ["Ba", "8d", 0.051, 0.1208, 0.6539], ["Zn", "8d", 0.0719, 0.5832, 0.9063], ["B", "4c", 0.3139, 0.25, 0.5708], ["B", "8d", 0.2434, 0.0401, 0.0971], ["O", "4c", 0.2603, 0.25, 0.7532], ["O", "8d", 0.1006, 0.5536, 0.6464], ["O", "8d", 0.1524, 0.0996, 0.0291], ["O", "8d", 0.1623, 0.683, 0.9697], ["O", "8d", 0.1843, 0.5328, 0.1155], ["F", "4c", 0.0071, 0.25, 0.4343]]}}, "notes_on_the_results": {"notes": ["Through its 7 O and 2 F, Ba1 shares faces with 6 Ba, edges with 2 Ba, 2 Zn and 2 B, and corners with 4 Ba, 2 Zn and 3 B. Through its 10 O and 1 F, Ba2 shares faces with 5 Ba and 1 Zn, edges with 2 Ba, 1 Zn and 4 B, and corners with 4 Ba, 3 Zn and 2 B. Through its 4 O, Zn shares a face with 1 Ba, edges with 2 Ba, and corners with 4 Ba and 4 B. Through its 3 O, B1 shares edges with 6 Ba, and corners with 1 Ba and 2 Zn. Through its 3 O, B2 shares edges with 2 Ba, and corners with 3 Ba and 3 Zn.", "The BaB₂O₄ in the mixture lies 8 meV per atom below a measured form, which is in space group R3c (COD 2015570).", "The relaxed crystal is itself among the listed phases, one from the Materials Project, and the Materials Project or the COD lists a sample in its space group.", "No moments survive from a start with parallel spins.", "The band gap is indirect, from the zone-boundary point k = (0.5, 0, 0) to Γ. The least direct gap lies at Γ. Here k is in the reciprocal axes of the conventional cell."]}, "run_times": {"relaxation_and_ground_state": ["The learned potential PET-MAD, first guess at the structure, which DFT may not use (72 atoms): 21 s on 4 vCPUs (AMD EPYC).", "r²SCAN single point, 2 runs (72 atoms): 27 s (12 k-points, spin-polarised) and 55 s (48 k-points) on 16 vCPUs (AMD EPYC).", "r²SCAN relaxation (72 atoms, 12 k-points, 7 steps): 36 s on 16 vCPUs (AMD EPYC).", "r²SCAN single point with band energies, 2 runs (72 atoms, 12 k-points): 35 s (bands at 20 k-points) and 53 s (bands at 37 k-points) on 16 vCPUs (AMD EPYC).", "Together these used 56 vCPU-minutes."]}}